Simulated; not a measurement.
{"formula": "FrBaSb", "space_group": "Pnma", "property": "electric field gradients and quadrupole couplings", "method": {"name": "r²SCAN+rVV10", "program": "dft", "known_error": "In our tests on 74 crystals, 83 quadrupole couplings of various elements lay typically 10% from the measured ones, and within 25% four times in five, though small ones can be far off."}, "notes": ["The gradients are for atoms at rest. Vzz is the tensor's principal value of largest size. A coupling is the size of eQVzz/h, for the isotope's tabulated quadrupole moment Q (Stone, IAEA, INDC(NDS)-0833, 2021).", "Spin–orbit coupling is left out, which can move the gradients at and beside Sb. In our tests it moved some heavy elements' by next to nothing, and Bi's in Bi₂Se₃ by over half.", "We haven't compared a gradient at Fr with measurement, so the known error doesn't cover it.", "The remaining notes are on the crystal's structure and ground state.", "Nearly all the compounds of Fr from which the hull is built are copies of like elements' compounds, so a missing competing phase is likelier than usual.", "The gap in r²SCAN+rVV10 is typically 20 to 30% too narrow, by our tests."], "caution": "Some of these results are doubtful; see the notes after them.", "values": {"sites": {"Fr": {"Vzz_1e21_V_per_m2": 11.3, "asymmetry": 0.8}, "Ba": {"Vzz_1e21_V_per_m2": 5.76, "asymmetry": 0.34, "isotope": "137Ba", "quadrupole_coupling_size_MHz": 32.9, "highest_NQR_line_MHz": 16.8}, "Sb": {"Vzz_1e21_V_per_m2": 3.27, "asymmetry": 0.16, "Vzz_axis": "at 70° to its shortest bond (to Ba)", "isotope": "121Sb", "quadrupole_coupling_size_MHz": 43.0, "highest_NQR_line_MHz": 12.8}}}, "structure": {"cell": {"a": 9.904, "b": 5.856, "c": 9.956}, "sites": [["Fr", "4c", 0.0081, 0.25, 0.1692], ["Ba", "4c", 0.152, 0.25, 0.5831], ["Sb", "4c", 0.3015, 0.25, 0.898]], "relaxed_in": "r²SCAN+rVV10", "starting_structure": "a guess, made by putting other elements into another crystal's structure, with its cell estimated from like compounds, by learned potentials and a fit to DFT's volumes"}, "ground_state": {"method": "r²SCAN+rVV10", "program": "dft", "energy_above_hull_meV_per_atom": 0, "magnetic_order": "none"}, "notes_on_the_results": {"notes": ["By Löwdin's projections, Sb's p orbital along the axis of Vzz holds 1.43 electrons, and the two across it 1.41 each on average. These counts move charge from anions to cations, so they compare only between sites with like neighbours, and to about 0.03 electron. In our tests an imbalance of under 0.2 electron followed the gradient poorly.", "Where the asymmetry is near 1, Vzz's sign and axis say little."]}, "run_times": {"this_property": ["r²SCAN+rVV10 single point with electric field gradients (12 atoms, 72 k-points): 62 s on 4 vCPUs (Intel Xeon).", "r²SCAN+rVV10 single point (12 atoms, 72 k-points): 94 s on 4 vCPUs (Intel Xeon).", "Together these used 10 vCPU-minutes."]}}